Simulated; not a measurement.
{"formula": "Sc6Sn2O", "space_group": "P-3m1", "property": "relaxed structure and formation energy", "method": {"name": "r²SCAN", "program": "dft", "known_error": "On alloys and other crystals with few anions or none in our tests, it missed measured formation enthalpies by 0.05 eV per atom and volumes by 1.5% on average. Its competing phases and elements may have used one too. Put on one zero, their energies agreed within 0.13 meV per atom in nine of ten, but about one magnetic run in fifty ended in another state."}, "notes": ["A learned potential took the relaxation's first steps, and DFT finished it. No distortion of lower symmetry was looked for, except any that an order of spins or orbitals brings, so the crystal may be unstable against one.", "The values with spin–orbit coupling rest on a further run, with no atom moved and the spins started along c. All the others leave it out.", "The hull is built from a list of measured and predicted phases of these elements, in the same method. Most of those were relaxed by a learned potential and then loosely by DFT, which in a few left the potential's cell as it was.", "In our tests the cohesive energies of 22 transition metals missed by 0.4 eV per atom on average, and a compound carries its elements' errors in proportion.", "The states at the Fermi level are averaged over about 0.1 eV.", "Our list of phases has no other structure of this formula, so none was compared.", "r²SCAN can give a metal moments that are too large, or that the real one lacks, and can choose the wrong order."], "caution": "Some of these results are doubtful; see the notes after them.", "values": {"formation_energy_eV_per_atom": -1.16, "energy_above_hull_meV_per_atom": 6, "cohesive_energy_eV_per_atom": 4.89, "band_gap_eV": 0.0, "states_at_fermi_level_per_eV_per_atom": 0.56, "unenhanced_sommerfeld_coefficient_mJ_per_K2_per_mol_of_atoms": 1.32, "density_g_per_cm3": 4.84, "volume_Å3_per_atom": 19.92, "magnetic_order": "ferromagnetic", "kind_of_order_is_decided_in_this_method": false, "net_moment_μB_per_formula_unit": 4.85, "formation_energy_with_spin_orbit_eV_per_atom": -1.16, "band_gap_with_spin_orbit_eV": 0.0, "states_at_fermi_level_with_spin_orbit_per_eV_per_atom": 0.57, "dimensions_of_bonding": 3, "is_polar": false, "nearest_neighbours_Å": {"Sc–O": 2.24, "Sc–Sn": 3.15}, "neighbours": {"Sc": "1 O at 2.24 Å, 8 Sc (4 at 3.15, 2 at 3.16 and 2 at 3.19 Å) and 4 Sn (1 at 3.15, 2 at 3.16 and 1 at 3.20 Å)", "Sn": "12 Sc (3 at 3.15, 6 at 3.16 and 3 at 3.20 Å) [anticuboctahedron]", "O": "6 Sc at 2.24 Å [OSc₆ octahedron]"}, "lowest_mixture_of_other_formulas": [{"formula": "Sc3Sn", "space_group": "P6_3/mmc", "share_of_atoms": 0.667, "formation_energy_eV_per_atom": -0.509, "structure_is_from": "the Materials Project"}, {"formula": "Sc2O3", "space_group": "Ia-3", "share_of_atoms": 0.185, "formation_energy_eV_per_atom": -3.857, "structure_is_from": "the Materials Project"}, {"formula": "Sc5Sn3", "space_group": "P6_3/mcm", "share_of_atoms": 0.148, "formation_energy_eV_per_atom": -0.753, "structure_is_from": "the Materials Project"}], "energy_above_that_mixture_meV_per_atom": 6}, "structure": {"cell": {"a": 6.312, "c": 5.197}, "sites": [["Sc", "6i", 0.1662, 0.8338, 0.2519], ["Sn", "2d", "1/3", "2/3", 0.7468], ["O", "1a", 0, 0, 0]], "relaxed_in": "r²SCAN", "before_relaxation": {"source": "a calculated one from the Alexandria database", "space_group": "P-3m1", "cell": {"a": 6.346, "c": 5.172}, "sites": [["Sc", "6i", 0.167, 0.833, 0.2455], ["Sn", "2d", "1/3", "2/3", 0.7436], ["O", "1a", 0, 0, 0]]}}, "notes_on_the_results": {"notes": ["The formation energy is relative to hcp Sc (ferromagnetic in r²SCAN, unlike the real metal; the moments lower it by about 40 meV per atom), grey Sn and O₂ molecules.", "The relaxed crystal is itself among the listed phases, one from Alexandria.", "The magnetic order is undecided, since the lowest states are too close to rank with confidence."]}, "run_times": {"relaxation_and_ground_state": ["The learned potential PET-MAD, first guess at the structure, which DFT may not use (9 atoms): 12 s on 4 vCPUs (AMD EPYC).", "r²SCAN single point, 4 runs (9 atoms): from 9 s (384 k-points, light settings) to 29 s (384 k-points, spin-polarised, light settings) on 4 vCPUs (AMD EPYC), summing to 72 s.", "r²SCAN single point, 8 runs (spin-polarised): from 7 s (18 atoms, 192 k-points, light settings) to 53 s (9 atoms, 384 k-points, light settings) on 16 vCPUs, summing to 3.1 min.", "r²SCAN relaxation, 2 runs (spin-polarised): 14 s (9 atoms, 243 k-points, 5 steps) and 18 s (18 atoms, 144 k-points, 4 steps) on 16 vCPUs (AMD EPYC).", "r²SCAN single point, 4 runs (9 atoms, 384 k-points, spin-polarised, light settings): 32 s to 2.8 min each on 16 vCPUs (AMD EPYC), summing to 6.9 min.", "r²SCAN single point with band energies (9 atoms, 576 k-points, bands at 165 k-points, spin-polarised): 19 s on 16 vCPUs (AMD EPYC).", "r²SCAN single point with density of states (9 atoms, 150 k-points, 1,200-point k-mesh for the density of states, spin-polarised): 9 s on 16 vCPUs (AMD EPYC).", "r²SCAN+SOC single point with density of states (9 atoms, 150 k-points, 1,200-point k-mesh for the density of states): 67 s on 16 vCPUs (AMD EPYC).", "Together these used 3.3 vCPU-hours."]}}